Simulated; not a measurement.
{"formula": "MoIrPt", "space_group": "Imm2", "property": "Mössbauer parameters", "of": {"nucleus": "193Ir"}, "method": {"name": "r²SCAN", "program": "dft", "known_error": "These runs use's own PAW data, which differ from the ground state's."}, "notes": ["Spin–orbit coupling is left out, which can move the gradients at and beside Ir and Pt. In our tests it moved some heavy elements' by next to nothing, and Bi's in Bi₂Se₃ by over half."], "values": {"sites": {"Ir": {"isomer_shift_mm_per_s": 0.43, "quadrupole_splitting_mm_per_s": 1.05, "Vzz_1e21_V_per_m2": 6.7, "asymmetry": 0.31, "Vzz_axis": "along b"}}}, "structure": {"cell": {"a": 2.744, "b": 3.895, "c": 8.35}, "sites": [["Mo", "2a", 0, 0, 0], ["Ir", "2a", 0, 0, 0.3449], ["Pt", "2a", 0, 0, 0.6715]], "relaxed_in": "r²SCAN", "starting_structure": "a calculated one from the Alexandria database"}, "ground_state": {"method": "r²SCAN", "program": "dft", "energy_above_hull_meV_per_atom": 66, "magnetic_order": "none"}, "notes_on_the_results": {"notes": ["The parameters are for atoms at rest. Velocities are for the γ ray of 73 keV. The splitting has the sign of eQVzz, for the ground level's tabulated quadrupole moment Q of +751 mb (Stone, IAEA, INDC(NDS)-0833, 2021).", "By Löwdin's projections in the DFT code, Ir's d orbitals hold 7.91 electrons, and dxy + dx²−y² − (dxz + dyz)/2 − dz² is +0.05, with z along the axis of Vzz. These counts move charge from anions to cations, so they compare only between sites with like neighbours, and to about 0.03 electron. A positive imbalance makes Vzz more positive, but uneven p orbitals, which aren't counted, often outweigh it.", "The isomer shift is against Ir metal, from the density at the nucleus by a straight line that is fitted to the measured shifts of 7 sites. So few sites make the known error itself unsure, and five of them are complex ions, which we calculated in salts of our own choice.", "The remaining notes are on the crystal's structure and ground state.", "Spin–orbit coupling takes the ground state's density of states at the Fermi level from 0.61 to 0.73 per eV per atom."]}, "run_times": {"this_property": ["r²SCAN single point with electric field gradients (3 atoms, 24,000 k-points): 4.3 min on 4 vCPUs (Intel Xeon).", "r²SCAN single point with electric field gradients on a coarser k-mesh as a check (3 atoms, 9,000 k-points): 2.3 min on 4 vCPUs (Intel Xeon).", "r²SCAN single point (3 atoms, 4,608 k-points): 38 s on 4 vCPUs (AMD EPYC).", "Together these used 29 vCPU-minutes."]}}